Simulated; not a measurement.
{"formula": "Ti2TaPt5", "space_group": "Ibam", "property": "relaxed structure and formation energy", "method": {"name": "r²SCAN", "program": "dft", "known_error": "On alloys and other crystals with few anions or none in our tests, it missed measured formation enthalpies by 0.05 eV per atom and volumes by 1.5% on average. Its competing phases and elements may have used any of our builds. Put on one zero, their energies agreed within 0.13 meV per atom in nine of ten, but about one magnetic run in fifty ended in another state."}, "notes": ["A learned potential took the relaxation's first steps, and DFT finished it. No distortion of lower symmetry was looked for, except any that an order of spins or orbitals brings, so the crystal may be unstable against one.", "The values with spin–orbit coupling rest on a further run, with no atom moved. All the others leave it out.", "The hull is built from a list of measured and predicted phases of these elements, in the same method. Most of those were relaxed by a learned potential and then loosely by DFT, which in a few left the potential's cell as it was.", "In our tests the cohesive energies of 22 transition metals missed by 0.4 eV per atom on average, and a compound carries its elements' errors in proportion.", "The states at the Fermi level are averaged over about 0.1 eV.", "A label such as Pt1 counts that element's sites, in the structure's order.", "The formation energy is relative to ω-Ti (lower in r²SCAN than its usual form), bcc Ta and fcc Pt.", "Our list of phases has no other structure of this formula, so none was compared."], "structure": {"cell": {"a": 5.51, "b": 11.127, "c": 8.203}, "sites": [["Ti", "8j", 0.2045, 0.3547, 0], ["Ta", "4a", 0, 0, 0.25], ["Pt", "4b", 0.5, 0, 0.25], ["Pt", "8g", 0, 0.2419, 0.25], ["Pt", "8j", 0.2172, 0.1069, 0]], "relaxed_in": "r²SCAN", "before_relaxation": {"source": "a calculated one, made by putting other elements into a structure from the Materials Project or the Crystallography Open Database and relaxing it with the learned potential PET-OMat", "space_group": "Ibam", "cell": {"a": 5.556, "b": 11.204, "c": 8.219}, "sites": [["Ti", "8j", 0.2056, 0.3556, 0], ["Ta", "4a", 0, 0, 0.25], ["Pt", "4b", 0.5, 0, 0.25], ["Pt", "8g", 0, 0.245, 0.25], ["Pt", "8j", 0.217, 0.1068, 0]]}}, "values": {"formation_energy_eV_per_atom": -0.915, "energy_above_hull_meV_per_atom": 28, "cohesive_energy_eV_per_atom": 6.63, "band_gap_eV": 0.0, "states_at_fermi_level_per_eV_per_atom": 0.44, "unenhanced_sommerfeld_coefficient_mJ_per_K2_per_mol_of_atoms": 1.03, "density_g_per_cm3": 16.54, "volume_Å3_per_atom": 15.72, "magnetic_order": "none", "formation_energy_with_spin_orbit_eV_per_atom": -0.905, "band_gap_with_spin_orbit_eV": 0.0, "states_at_fermi_level_with_spin_orbit_per_eV_per_atom": 0.42, "dimensions_of_bonding": 3, "is_polar": false, "nearest_neighbours_Å": {"Ta–Pt": 2.66, "Ti–Pt": 2.66}, "neighbours": {"Ti": "10 Pt at 2.66 to 2.86 Å and 2 Ta at 3.08 Å [cuboctahedron]", "Ta": "8 Pt (4 at 2.66, 2 at 2.69 and 2 at 2.75 Å) and 4 Ti at 3.08 Å [cuboctahedron]", "Pt1": "2 Ta at 2.75 Å, 6 Pt (4 at 2.84 and 2 at 2.87 Å) and 4 Ti at 2.84 Å [cuboctahedron]", "Pt2": "4 Ti (2 at 2.66 and 2 at 2.83 Å), 1 Ta at 2.69 Å and 7 Pt at 2.76 to 3.08 Å [cuboctahedron]", "Pt3": "2 Ta at 2.66 Å, 4 Ti at 2.72 to 2.86 Å and 6 Pt (2 at 2.81, 2 at 2.84 and 2 at 3.08 Å)"}, "shortest_distances_of_other_pairs_Å": {"Ti–Ti": 3.61}, "lowest_mixture_of_other_formulas": [{"formula": "Ti3Pt5", "space_group": "Ibam", "share_of_atoms": 0.667, "formation_energy_eV_per_atom": -1.021, "structure_is_from": "the Materials Project"}, {"formula": "TaPt2", "space_group": "Cmcm", "share_of_atoms": 0.25, "formation_energy_eV_per_atom": -0.817, "structure_is_from": "the Materials Project"}, {"formula": "TaPt", "space_group": "P4/mmm", "share_of_atoms": 0.083, "formation_energy_eV_per_atom": -0.69, "structure_is_by_analogy": true}], "energy_above_that_mixture_meV_per_atom": 28}, "notes_on_the_results": {"notes": ["No lower state came from starting with parallel or opposed spins."]}, "run_times": {"relaxation_and_ground_state": ["The learned potential PET-MAD, first guess at the structure, which DFT may not use (16 atoms): 17 s on 4 vCPUs (Intel Xeon).", "r²SCAN single point, 9 runs: from 19 s (16 atoms, 32 k-points, spin-polarised) to 1.8 min (32 atoms, 80 k-points, spin-polarised, light settings) on 4 vCPUs (Intel Xeon), summing to 8.3 min.", "r²SCAN single point, 2 runs (16 atoms, 160 k-points, spin-polarised, light settings): 14 to 15 s each on 16 vCPUs (AMD EPYC).", "r²SCAN relaxation (16 atoms, 192 k-points, 5 steps): 48 s on 4 vCPUs (Intel Xeon 6975P-C).", "r²SCAN single point with band energies (16 atoms, 192 k-points, bands at 136 k-points): 33 s on 4 vCPUs (AMD EPYC).", "r²SCAN single point with density of states (16 atoms, 108 k-points, 864-point k-mesh for the density of states): 26 s on 4 vCPUs (AMD EPYC 9R45).", "r²SCAN+SOC single point with density of states (16 atoms, 108 k-points, 864-point k-mesh for the density of states): 54 s on 16 vCPUs (AMD EPYC).", "Together these used 64 vCPU-minutes."]}}